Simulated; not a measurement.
{"material": "amorphous ZnSnO₃", "defect": "interstitial Cl", "method": "These results are calculated by density functional theory, in the hybrid HSE06 unless a key names another functional. The film is modelled by 6 periodic cells, with no surface, which were chosen from 8 for a low energy and a wide gap. First the learned potential PET-MAD-S 1.6 quenched them from the melt at about 60 K/ps, with springs to keep hot anions from pairing. r²SCAN then aged each by keeping whichever of over 100 local disturbances lowered it, and r²SCAN+rVV10 relaxed it to zero stress. Plain r²SCAN then relaxed its atoms once more. Each site is a random hollow of a cell. The film only relaxes about the defect, and isn't melted or annealed with it, so an impurity that was there during growth may be bonded otherwise. The search can move the defect by a bond or more, and to another place at each charge. Our plane-wave PAW DFT code relaxed each charge at fixed volume and spin, first in r²SCAN (500 eV) from distorted starts and from the neighbouring charges' structures, and then in HSE06 (450 eV) from the best of those, at the k-point (¼, ¼, ¼), with Γ too for the band edges. Spin–orbit coupling and zero-point motion are left out. Charged cells have Kumagai and Oba's correction, and vertical levels that of Gake et al., both in our own code, with the film's dielectric constants from perturbation theory in r²SCAN, at Γ in one to three of its cells.", "known_error": "In our tests, mostly on vacancies, H and main-group guests in oxides and nitrides, a site's thermodynamic level in HSE06 moved by 0.05 eV in VASP at the same structures (root mean square), by 0.2 in a cell four times as large, and by 0.2 with 60% more starts, which moved a mean of six sites by 0.1. Most hardly moved, and a few by 1 eV or more. Those starts moved HSE06's vertical levels by 0.4 eV, and formation energies in both HSE06 and r²SCAN by 0.2, apart from two sites in Si₃N₄. Where we compared them, HSE06's gaps of such cells lay from about 1.5 eV under measured ones (SiO₂ and AlN) to about 1 over (Nb₂O₅), so whether a level near an edge is in a real film's gap isn't settled.", "check_against_measurements": "In HSE06, eleven vertical levels in amorphous oxides were 0.9 eV from measured absorption, photoemission and detrapping energies (root mean square), which misses our bar of 0.6, though an absorption also has the attraction that these leave out. The error in a change was 1.2 eV, against 2.1 for predicting none. HSE06's thermodynamic levels in two silicate glasses failed against redox potentials in melts: under 80% of pairs were in order, and changes were worse than predicting none. A melt compensates each charge and these cells don't, and the errors follow the defect's charge, by about 1 eV for each unit.", "definitions": "A level is the Fermi level at which two relaxed charges are equal in energy, whatever barrier lies between them. A vertical level keeps the atoms of its first charge, and has no attraction between electron and hole. Each method's edges are its own highest filled and lowest empty levels of the same cell with nothing added. They can be tail states, and they and the film's own traps can lie on the miscoordinated atoms that a fast quench leaves. U is the level at which a charge gains an electron less that at which it loses one. It is given only at sites where every carrier is on or beside the defect, so its mean needn't be the difference of the mean levels. A carrier counts as spread if under about half of it lies in a sphere of 15 atoms' volume. So small a cell can't hold a shallow, hydrogen-like state. A state with no unpaired electron is spin-restricted. Each method has its own state of each charge, which is the lowest that it found, except that one with a spread carrier has to be 0.7 eV lower to count, and one with a carrier trapped elsewhere 0.5 eV. Charges that weren't tried can be lower, as the film itself can trap further carriers. A bond is any contact within 0.45 Å of the covalent radii's sum that no third atom bridges at over 80°. Formation energies have the Fermi level at the method's own valence edge, and exchange atoms with Cl₂ molecules. They leave out what the glass itself gained, where undoing the defect shows a gain. An atom's spin or share is that in its Voronoi cell.", "charges_tried": ["+1", "0", "−1"], "site": "5 of 6", "place_angstrom": [3.37, 8.6, 8.55], "the_host_cells_atoms_by_number_of_bonds_in_r2scan": {"O": {"3": 44, "4": 19}, "Sn": {"5": 6, "6": 15}, "Zn": {"3": 1, "4": 15, "5": 5}}, "structure_before_relaxing_made_from_the_r2scan_host": {"lattice_angstrom": [[10.829, -0.054, -0.116], [-0.051, 10.991, 0.168], [-0.115, 0.17, 10.831]], "positions_angstrom": {"O1": [5.59, 1.34, 6.99], "O2": [10.02, 7.13, 3.83], "O3": [5.53, 1.42, 10.45], "O4": [0.97, 8.15, 5.74], "O5": [3.1, 6.61, 8.19], "O6": [7.96, 2.64, 5.92], "O7": [8.58, 5.85, 9.74], "O8": [3.0, 1.12, 8.79], "O9": [9.78, 3.94, 2.46], "O10": [4.75, 8.95, 3.37], "O11": [2.29, 5.01, 5.63], "O12": [2.45, 0.02, 1.31], "O13": [3.14, 5.42, 10.56], "O14": [0.18, 4.65, 10.52], "O15": [4.3, 9.68, 7.27], "O16": [6.32, 9.38, 0.71], "O17": [3.99, 10.98, 5.03], "O18": [1.65, 11.0, 6.86], "O19": [8.86, 8.48, 10.56], "O20": [10.04, 9.82, 4.89], "O21": [0.06, 1.63, 1.02], "O22": [8.53, 11.06, 10.57], "O23": [6.7, 10.26, 5.08], "O24": [7.37, 0.75, 2.51], "O25": [5.36, 3.75, 1.13], "O26": [0.18, 2.15, 6.53], "O27": [10.34, 6.23, 1.42], "O28": [4.1, 4.98, 3.24], "O29": [10.47, 1.85, 9.08], "O30": [9.43, 8.11, 7.89], "O31": [7.02, 9.9, 8.58], "O32": [8.67, 6.55, 5.96], "O33": [-0.08, 9.27, 1.86], "O34": [9.08, 0.14, 7.23], "O35": [9.76, 4.13, 7.56], "O36": [1.73, 3.93, 8.41], "O37": [1.72, 7.09, 3.13], "O38": [7.68, 6.02, 1.39], "O39": [1.74, 1.89, 4.02], "O40": [0.34, 10.25, 9.75], "O41": [8.08, 3.14, 0.38], "O42": [8.03, 9.15, 2.89], "O43": [6.97, 3.7, 3.3], "O44": [9.81, 1.39, 3.95], "O45": [5.64, 7.29, 9.68], "O46": [4.26, 2.4, 3.42], "O47": [1.15, 7.55, 10.08], "O48": [1.65, 4.16, 2.46], "O49": [5.39, 4.43, 5.74], "O50": [2.81, 2.67, 11.07], "O51": [6.69, 6.54, 3.9], "O52": [7.55, 2.42, 8.59], "O53": [7.12, 5.17, 7.52], "O54": [5.1, 3.88, 8.73], "O55": [4.78, 6.73, 1.62], "O56": [3.26, 2.58, 6.41], "O57": [4.83, 0.5, 1.97], "O58": [1.57, 10.34, 3.98], "O59": [0.53, 6.11, 7.54], "O60": [10.59, 4.4, 4.78], "O61": [3.67, 9.74, 10.33], "O62": [3.77, 7.46, 5.21], "O63": [6.07, 7.85, 6.53], "Sn64": [9.12, 9.78, 8.98], "Sn65": [6.37, 3.23, 7.13], "Sn66": [3.69, 0.75, 10.75], "Sn67": [3.3, 4.15, 1.37], "Sn68": [0.3, 5.53, 3.24], "Sn69": [3.69, 3.75, 4.83], "Sn70": [9.11, 6.01, 7.84], "Sn71": [0.68, 4.13, 6.64], "Sn72": [3.1, 0.59, 3.19], "Sn73": [9.31, 4.73, 0.6], "Sn74": [6.05, 5.35, 2.4], "Sn75": [2.3, 6.93, 6.41], "Sn76": [0.51, 0.6, 5.14], "Sn77": [6.04, 2.21, 2.37], "Sn78": [6.69, 6.14, 5.83], "Sn79": [0.55, 8.67, 3.74], "Sn80": [3.68, 0.59, 6.79], "Sn81": [4.95, 9.14, 5.39], "Sn82": [1.51, 5.75, 9.39], "Sn83": [6.21, 10.0, 2.59], "Sn84": [9.23, 2.17, 7.5], "Zn85": [6.58, 10.94, 10.15], "Zn86": [8.8, 9.61, 1.2], "Zn87": [7.02, 11.01, 6.89], "Zn88": [3.4, 3.05, 8.45], "Zn89": [4.63, 5.74, 9.18], "Zn90": [8.48, 10.83, 4.2], "Zn91": [3.67, 7.14, 3.21], "Zn92": [6.38, 3.17, 10.1], "Zn93": [0.3, 2.49, 2.72], "Zn94": [9.81, 8.19, 5.99], "Zn95": [5.59, 8.6, 8.3], "Zn96": [10.76, 7.73, 0.39], "Zn97": [8.34, 7.21, 2.96], "Zn98": [9.13, 1.87, 10.69], "Zn99": [0.98, 0.76, 8.34], "Zn100": [8.88, 3.23, 4.21], "Zn101": [0.57, 10.82, 0.89], "Zn102": [7.39, 7.23, 10.49], "Zn103": [1.99, 9.17, 9.72], "Zn104": [4.83, 8.13, 0.33], "Zn105": [0.9, 2.86, 10.41], "Cl106": [3.37, 8.6, 8.55]}}, "gap_in_hse06_ev": 2.44, "gap_in_r2scan_ev": 1.25, "levels": [{"charges": "+1/0", "above_valence_edge_in_hse06_ev": 1.51, "below_conduction_edge_in_hse06_ev": 0.93, "above_valence_edge_in_r2scan_ev": 0.49, "notes_on_hse06": ["Here a carrier lies mainly on the film's atoms beyond the defect's first neighbours at charge 0, in a trap that the film has anyway or that the defect made."]}, {"charges": "0/−1", "above_valence_edge_in_hse06_ev": 1.04, "below_conduction_edge_in_hse06_ev": 1.4, "above_valence_edge_in_r2scan_ev": 0.23, "notes_on_hse06": ["Here a carrier lies mainly on the film's atoms beyond the defect's first neighbours at charge 0, in a trap that the film has anyway or that the defect made."]}, {"charges": "+1/−1", "above_valence_edge_in_hse06_ev": 1.28, "below_conduction_edge_in_hse06_ev": 1.16, "above_valence_edge_in_r2scan_ev": 0.36}], "states_in_hse06": [{"charge": "+1", "unpaired_electrons": 0, "carriers": "on or beside the defect", "lowest_of_the_charges_tried_at_fermi_levels": "below 1.28 eV", "formation_energy_in_hse06_ev": -0.58, "formation_energy_in_r2scan_ev": -0.14, "correction_included_in_hse06_ev": 0.28, "bonds_of_the_added_Cl": "O at 1.71, Zn at 2.61 Å", "new_bonds_between_anions": ["O47–Cl106 at 1.71 Å"], "other_minima": [{"uncorrected_energy_over_this_in_hse06_ev": 0.73, "unpaired_electrons": 2, "carriers": "some trapped elsewhere in the film"}], "unpaired_electrons_tried_in_either_method": [0, 2], "starts": {"HSE06": 2, "r²SCAN": 33}, "largest_force_ev_per_angstrom": 0.008, "relaxed_positions_of_atoms_that_moved_over_0.15_angstrom": {"O2": [10.05, 7.16, 4.0], "O3": [5.66, 1.55, 10.89], "O4": [1.45, 8.32, 5.85], "O5": [3.21, 6.41, 8.15], "O10": [4.78, 8.8, 3.49], "O11": [2.26, 4.88, 5.56], "O16": [6.6, 9.14, 0.99], "O17": [3.88, 10.86, 5.1], "O20": [10.13, 9.77, 5.12], "O24": [7.49, 0.64, 2.49], "O30": [9.26, 8.09, 7.64], "O32": [8.34, 6.35, 5.84], "O34": [8.89, 0.24, 7.18], "O37": [1.76, 7.11, 3.38], "O39": [1.89, 2.02, 4.05], "O40": [0.09, 9.99, 8.94], "O42": [8.19, 9.08, 3.09], "O43": [6.98, 3.54, 3.15], "O46": [4.33, 2.32, 3.3], "O49": [5.26, 4.3, 5.67], "O53": [6.8, 5.25, 7.54], "O57": [4.96, 0.26, 2.17], "O58": [1.41, 10.53, 3.84], "O59": [0.69, 6.17, 7.43], "O61": [4.39, 10.08, 10.36], "O62": [4.13, 7.08, 5.33], "O63": [6.22, 7.96, 6.56], "Sn64": [8.93, 9.8, 8.91], "Sn69": [3.57, 3.55, 4.72], "Sn70": [8.74, 6.01, 7.76], "Sn75": [2.47, 6.72, 6.37], "Sn76": [0.58, 0.8, 5.13], "Sn77": [6.11, 2.05, 2.13], "Sn78": [6.27, 6.14, 5.78], "Sn79": [0.57, 8.69, 3.92], "Sn83": [6.33, 9.88, 2.84], "Zn85": [6.42, 10.76, 10.39], "Zn93": [0.34, 2.65, 2.71], "Zn94": [9.03, 8.15, 5.66], "Zn101": [0.64, 10.94, 1.64], "Zn103": [0.49, 9.14, 7.28], "Zn104": [4.94, 8.12, 0.45], "Cl106": [2.52, 8.69, 10.12]}}, {"charge": "0", "unpaired_electrons": 1, "carriers": "some trapped elsewhere in the film", "formation_energy_in_hse06_ev": 0.93, "formation_energy_in_r2scan_ev": 0.35, "bonds_of_the_added_Cl": "Zn at 2.24, Zn at 2.61, Zn at 2.67 Å", "atoms_with_most_spin": [{"atom": "O61", "spin": 0.79, "from_the_added_atom_angstrom": 3.2, "bonds": "Sn at 2.07, Zn at 2.15 Å"}, {"atom": "O16", "spin": 0.17, "from_the_added_atom_angstrom": 3.6, "bonds": "Sn at 1.95, Zn at 2.03, Zn at 2.08 Å"}], "other_minima": [{"uncorrected_energy_over_this_in_hse06_ev": 0.59, "unpaired_electrons": 1, "carriers": "on or beside the defect"}], "unpaired_electrons_tried_in_either_method": [1], "starts": {"HSE06": 3, "r²SCAN": 38}, "largest_force_ev_per_angstrom": 0.023, "relaxed_positions_of_atoms_that_moved_over_0.15_angstrom": {"O3": [5.7, 1.61, 10.91], "O4": [1.32, 8.32, 6.02], "O5": [3.06, 6.39, 7.88], "O7": [8.6, 5.99, 9.62], "O9": [9.87, 4.03, 2.32], "O10": [5.01, 8.75, 3.55], "O11": [2.24, 4.79, 5.54], "O12": [2.45, 0.34, 1.32], "O13": [3.1, 5.59, 10.41], "O14": [0.21, 4.72, 10.39], "O16": [6.18, 9.08, 0.66], "O17": [4.05, 10.83, 5.07], "O22": [8.39, 11.1, 10.8], "O23": [7.06, 10.0, 5.44], "O24": [7.28, 0.55, 2.61], "O27": [10.59, 6.35, 1.32], "O28": [4.17, 4.77, 3.29], "O30": [9.4, 8.36, 7.81], "O31": [7.01, 9.92, 8.73], "O32": [8.39, 6.74, 5.95], "O33": [-0.01, 9.28, 2.06], "O37": [1.83, 6.97, 3.83], "O40": [0.15, 10.26, 9.91], "O41": [8.24, 3.3, 0.21], "O43": [7.08, 3.43, 3.14], "O46": [4.4, 2.16, 3.41], "O47": [0.97, 7.65, 9.53], "O48": [1.74, 4.28, 2.35], "O49": [5.3, 4.27, 5.71], "O50": [2.89, 2.9, 10.98], "O51": [6.75, 6.3, 3.91], "O55": [4.79, 6.33, 1.62], "O56": [3.27, 2.42, 6.39], "O57": [4.8, 0.19, 1.99], "O59": [0.33, 6.12, 7.38], "O61": [4.41, 10.27, 10.16], "O62": [4.25, 7.1, 5.24], "O63": [6.16, 7.84, 6.73], "Sn64": [9.04, 9.88, 9.18], "Sn66": [3.71, 1.01, 10.82], "Sn67": [3.42, 4.44, 1.29], "Sn69": [3.61, 3.49, 4.73], "Sn70": [9.01, 6.02, 7.69], "Sn73": [9.44, 4.89, 0.49], "Sn74": [6.21, 5.12, 2.41], "Sn75": [2.46, 6.73, 6.0], "Sn77": [6.03, 2.02, 2.16], "Sn78": [6.38, 6.1, 5.83], "Sn79": [0.49, 8.67, 4.03], "Sn81": [5.13, 9.1, 5.51], "Sn82": [1.49, 5.79, 9.2], "Sn83": [6.21, 9.8, 2.47], "Zn85": [6.46, 10.92, 10.31], "Zn86": [8.98, 9.55, 1.34], "Zn87": [7.04, 11.11, 7.1], "Zn89": [4.58, 5.7, 8.98], "Zn91": [3.81, 7.05, 3.21], "Zn92": [6.47, 3.28, 10.05], "Zn93": [0.41, 2.57, 2.66], "Zn94": [8.56, 8.71, 6.05], "Zn95": [5.54, 8.67, 8.46], "Zn96": [11.04, 7.89, 0.24], "Zn99": [0.97, 0.6, 8.53], "Zn103": [0.53, 8.33, 7.78], "Zn104": [4.65, 7.79, 0.3], "Cl106": [2.58, 8.52, 12.08]}}, {"charge": "−1", "unpaired_electrons": 0, "lowest_of_the_charges_tried_at_fermi_levels": "above 1.28 eV", "formation_energy_in_hse06_ev": 1.97, "formation_energy_in_r2scan_ev": 0.57, "correction_included_in_hse06_ev": -0.07, "bonds_of_the_added_Cl": "Zn at 2.27, Zn at 2.56, Zn at 2.63 Å", "unpaired_electrons_tried_in_either_method": [0], "starts": {"HSE06": 1, "r²SCAN": 20}, "largest_force_ev_per_angstrom": 0.017, "relaxed_positions_of_atoms_that_moved_over_0.15_angstrom": {"O3": [5.69, 1.58, 10.93], "O4": [1.34, 8.31, 6.03], "O5": [3.04, 6.38, 7.89], "O7": [8.55, 6.0, 9.63], "O9": [9.86, 4.02, 2.32], "O10": [5.04, 8.72, 3.62], "O11": [2.22, 4.77, 5.53], "O12": [2.47, 0.3, 1.31], "O13": [3.07, 5.54, 10.42], "O16": [6.48, 8.91, 0.85], "O17": [4.06, 10.86, 5.08], "O20": [10.05, 9.85, 5.06], "O22": [8.37, 11.07, 10.84], "O23": [7.04, 10.03, 5.5], "O24": [7.3, 0.56, 2.65], "O27": [10.62, 6.32, 1.32], "O28": [4.14, 4.77, 3.24], "O30": [9.41, 8.38, 7.83], "O31": [7.01, 9.88, 8.76], "O32": [8.35, 6.79, 5.97], "O33": [-0.02, 9.27, 2.09], "O34": [9.04, 0.17, 7.4], "O35": [9.6, 4.15, 7.47], "O36": [1.64, 3.95, 8.28], "O37": [1.84, 6.95, 3.86], "O40": [0.16, 10.28, 9.91], "O41": [8.23, 3.29, 0.2], "O42": [8.09, 9.06, 3.07], "O43": [7.05, 3.42, 3.11], "O46": [4.37, 2.17, 3.34], "O47": [0.98, 7.64, 9.54], "O49": [5.27, 4.26, 5.68], "O50": [2.89, 2.82, 10.96], "O51": [6.75, 6.25, 3.93], "O53": [7.03, 5.11, 7.39], "O55": [4.84, 6.41, 1.61], "O57": [4.84, 0.11, 2.04], "O59": [0.31, 6.13, 7.39], "O61": [4.45, 10.17, 10.22], "O62": [4.26, 7.05, 5.25], "O63": [6.1, 7.86, 6.79], "Sn64": [9.04, 9.89, 9.21], "Sn67": [3.4, 4.35, 1.27], "Sn69": [3.59, 3.48, 4.7], "Sn70": [8.97, 6.04, 7.7], "Sn71": [0.53, 4.16, 6.57], "Sn73": [9.42, 4.89, 0.49], "Sn74": [6.2, 5.13, 2.38], "Sn75": [2.47, 6.71, 6.01], "Sn77": [6.02, 2.0, 2.13], "Sn78": [6.3, 6.13, 5.84], "Sn79": [0.49, 8.66, 4.05], "Sn81": [5.13, 9.13, 5.56], "Sn82": [1.47, 5.78, 9.21], "Sn83": [6.28, 9.78, 2.57], "Zn85": [6.39, 10.75, 10.43], "Zn86": [8.94, 9.5, 1.37], "Zn87": [7.0, 11.11, 7.19], "Zn91": [3.83, 7.02, 3.2], "Zn94": [8.55, 8.76, 6.08], "Zn95": [5.42, 8.75, 8.54], "Zn96": [11.06, 7.88, 0.26], "Zn97": [8.35, 7.11, 3.14], "Zn99": [0.94, 0.63, 8.52], "Zn102": [7.35, 7.34, 10.6], "Zn103": [0.53, 8.33, 7.79], "Zn104": [4.71, 8.04, 0.35], "Cl106": [2.55, 8.47, 12.14]}}]}